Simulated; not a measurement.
{"formula": "Ca4PS2Br", "space_group": "P2/m", "property": "band gap", "method": {"name": "HSE06, without phonons or spin–orbit coupling, but for the values that name the coupling", "program": "dft", "known_error": "In our tests on 150 semiconductors to which it gave 1 to 4 eV, HSE06 missed the measured gap by 0.3 eV on average, and was up to about 1 eV too narrow in ionic ones."}, "structure": {"cell": {"a": 7.096, "b": 4.126, "c": 7.112, "beta": 108.69}, "sites": [["Ca", "2m", 0.2667, 0, 0.7761], ["Ca", "2n", 0.2502, 0.5, 0.2339], ["P", "1a", 0, 0, 0], ["S", "1e", 0.5, 0.5, 0], ["S", "1g", 0.5, 0, 0.5], ["Br", "1f", 0, 0.5, 0.5]], "relaxed_in": "r²SCAN", "starting_structure": "a calculated one from the Alexandria database"}, "values": {"band_gap_eV": 1.52, "gap_type": "direct", "valence_top_at": "Γ", "conduction_bottom_at": "Γ", "least_direct_gap_eV": 1.52, "band_gap_with_spin_orbit_eV": 1.52}, "ground_state": {"method": "r²SCAN", "program": "dft", "energy_above_hull_meV_per_atom": 45, "band_gap_eV": 1.03, "magnetic_order": "none"}, "notes_on_the_results": {"notes": ["Spin–orbit coupling doesn't change the gap in r²SCAN on this structure, and so is taken not to change HSE06's."]}, "run_times": {"this_property": ["HSE06 single point with band energies (8 atoms, 80 k-points, bands at 3 k-points): 29 s on 16 vCPUs (Intel Xeon).", "r²SCAN+SOC single point with band energies (8 atoms, 54 k-points, with a search for the band edges over many further k-points): 13 s on 16 vCPUs (Intel Xeon).", "Together these used 11 vCPU-minutes.", "Of these, the runs added for a study of the band edges with spin–orbit coupling (methods run: r²SCAN+SOC) used 3.5 vCPU-minutes.", "A calculation may also rest on runs that weren't added for it."]}}